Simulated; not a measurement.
{"formula": "LaGaO3", "space_group": "P4/mbm", "property": "elastic stiffness", "method": {"name": "r²SCAN, from the stresses under strains of about 1% with the atoms relaxed, at 0 K", "program": "dft", "known_error": "In our tests of r²SCAN on semiconductors and insulators without moments, the bulk modulus was typically 6% from the measured one (167 crystals), and the shear modulus 4%, mostly too high (57)."}, "notes": ["The constants are the independent ones, in Voigt's notation, with x along a and y in the plane of a and b.", "The first three moduli are a polycrystal's, as Hill's means of Reuss's and Voigt's bounds, and they give the sound speeds and the Debye temperature. The hydrostatic bulk modulus is a single crystal's, in the limit of zero pressure. The minimum conductivity is Cahill's estimate of what vibrations alone would carry in the same solid fully disordered, at high temperature, and isn't the crystal's.", "An elastically stable crystal can still have unstable vibrations.", "The remaining notes are on the crystal's structure and ground state.", "The gap in r²SCAN is typically 20 to 30% too narrow, by our tests."], "values": {"bulk_modulus_GPa": 193, "shear_modulus_GPa": 103, "young_modulus_GPa": 263, "poisson_ratio": 0.27, "elastically_stable": true, "elastic_constants_GPa": {"C11": 327, "C12": 110, "C13": 136, "C33": 322, "C44": 119, "C66": 86.6}, "density_g_per_cm3": 7.25, "hydrostatic_bulk_modulus_GPa": 193, "bulk_modulus_bounds_GPa": [193, 193], "shear_modulus_bounds_GPa": [102, 104], "universal_anisotropy_index": 0.1, "bulk_over_shear_modulus": 1.87, "young_moduli_along_x_y_z_GPa": [259, 259, 237], "linear_compressibilities_along_x_y_z_per_TPa": [1.8, 1.8, 1.59], "longitudinal_sound_speed_km_per_s": 6.75, "transverse_sound_speed_km_per_s": 3.78, "mean_sound_speed_km_per_s": 4.2, "debye_temperature_K": 550, "minimum_lattice_thermal_conductivity_W_per_m_K": 1.5}, "measured": ["Measured on LaGaO3 (Pnma): bulk modulus 172 GPa (isothermal equation of state from diffraction to 2.2 GPa).", "Measured on LaGaO3 (perovskite, Pnma): density 7.208 g/cm³ (from unit-cell volume)."], "structure": {"cell": {"a": 5.464, "c": 3.935}, "sites": [["La", "2c", 0, 0.5, 0.5], ["Ga", "2a", 0, 0, 0], ["O", "2b", 0, 0, 0.5], ["O", "4g", 0.2061, 0.7061, 0]], "relaxed_in": "r²SCAN", "starting_structure": "a calculated one from the Alexandria database"}, "ground_state": {"method": "r²SCAN", "program": "dft", "energy_above_hull_meV_per_atom": 23, "magnetic_order": "none"}, "notes_on_the_results": {"notes": ["The remaining notes are on the crystal's structure and ground state.", "The crystal's relaxation began in space group Pmc2_1 with 10 atoms in the primitive cell, and ended within 0.03 Å of the higher symmetry of space group P4/mbm.", "The crystal lies 23 meV per atom above another structure of this formula, a measured one (COD 1526869) in space group Pnma."]}, "run_times": {"this_property": ["r²SCAN relaxation in a fixed cell for the elastic constants, 6 runs (10 atoms, 160 k-points, 3 steps): 6 to 21 s each on 16 vCPUs, summing to 67 s.", "r²SCAN relaxation in a fixed cell for the elastic constants (10 atoms, 160 k-points, 1 step): 20 s on 4 vCPUs (AMD EPYC).", "Together these used 19 vCPU-minutes."]}}